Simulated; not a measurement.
{"formula": "CaAgAl6", "space_group": "P4/mmm", "property": "optical response and colour of a metal", "method": {"name": "r²SCAN", "program": "dft", "known_error": "In our tests on 21 metals, its reflectance near 633 nm missed the measured one by 4 percentage points in the median, but by 19 to 28 in copper, TiN and AuAl₂, and in an earlier test by 38 in VN."}, "notes": ["The spectrum is that of independent particles, without local fields or spin–orbit coupling. The free electrons' damping isn't calculated, but taken as 0.1 eV. The transitions between bands are smeared by 0.1 eV, and their lifetimes, which would smooth peaks and dips, are left out.", "A reflectance is a flat surface's at normal incidence, and the colour is that of its mirror reflection in daylight. They and ε are means over polarisations. The film is free-standing and has that mean ε, and the sunlight is AM1.5G. The sphere is far smaller than the wavelength, and a value for a range is a mean over photon energy.", "The lowest plasmon is taken as the first energy at which ε₁ rises through zero with an ε₂ under 2, or under 5 if that zero is sharp. The strongest peak of energy loss can lie far higher. Over 8 eV ε₁ often grazes zero, so the plasmon can be many eV wide, and another zero could have counted. Its energy hasn't been tested against measurement."], "values": {"unscreened_plasma_energy_of_free_electrons_eV": 4.34, "least_unscreened_plasma_energy_over_polarisations_eV": 3.64, "polarisation_of_plasmon_and_onset": "across c", "lowest_plasmon_eV": 12.99, "interband_onset_eV": null, "reflectance_percent": {"450 nm": 67, "550 nm": 63, "633 nm": 59, "650 nm": 58}, "permittivity_at_633_nm": {"ε1": 11, "ε2": 35}, "interband_ε2": {"0.5 eV": 27, "0.75 eV": 37, "1 eV": 33, "1.25 eV": 27, "1.5 eV": 26, "2 eV": 37, "3 eV": 22, "5 eV": 3.4}, "colour_CIELAB": {"L*": 83, "a*": 0, "b*": -3, "C*": 3}, "sunlight_absorbed_by_an_opaque_piece_percent": 39, "daylight_through_a_10_nm_film_percent": 11, "width_of_hyperbolic_range_eV": 0.0, "absorption_of_a_small_sphere_in_water_um2_per_um3": {"400 to 700 nm": 8.1, "700 to 1350 nm": 4.2}, "mean_interband_ε2_from_800_to_2500_nm": 31}, "structure": {"cell": {"a": 4.266, "c": 8.74}, "sites": [["Ca", "1a", 0, 0, 0], ["Ag", "1b", 0, 0, 0.5], ["Al", "2h", 0.5, 0.5, 0.1464], ["Al", "4i", 0, 0.5, 0.3251]], "relaxed_in": "r²SCAN", "starting_structure": "a calculated one from the Alexandria database"}, "ground_state": {"method": "r²SCAN", "program": "dft", "energy_above_hull_meV_per_atom": 40, "magnetic_order": "none"}, "notes_on_the_results": {"notes": ["The free electrons' plasma energy is 4.34 eV (4.7 across c and 3.6 along c). The plasmon is given for light polarised across c, where the crystal conducts best. That polarisation's ε₁ first rises through zero at 1.12 eV, but with an ε₂ of 29 that is too damped to count as a plasmon. The lowest zero that is sharp, or has little loss, is the plasmon at 12.99 eV.", "Up to 8 eV, the mean ε₂ of the transitions between bands has local peaks of 39 at 0.8 eV and 39 at 2.1 eV. For light polarised across c, the ε₂ of the transitions between bands is already over 1 at 0.3 eV, the lowest energy that is looked at, so no onset is given. A clear window, in which it stays under 1 just above the plasmon, is looked for only where the plasmon lies under 5 eV.", "At 633 nm, depending on the polarisation, it reflects 57% across c and 62% along c, a contrast of 6 points by the unrounded values.", "The absorption of a small sphere of it in water has no strong, clear peak between 0.5 and 5 eV, but rises to 83 μm² per μm³ by 5 eV. The sphere's plasmon needs ε₁ near −3.5 and a small ε₂.", "From 0.54 eV to 1.11 eV, ε₁ is negative for one polarisation and positive for another, and that is the widest of several such stretches. But to count as hyperbolic it has to be larger in size than ε₂ in both, and no such range is 0.05 eV wide. Within that stretch it comes nearest at 0.63 eV, where ε is −11 + 41i across c and 9.6 + 38i along c."]}, "run_times": {"this_property": ["r²SCAN single point with independent-particle optics (8 atoms, 384 k-points, 192-point k-mesh for the optics, 76 bands, k·p interpolation between the k-points): 45 s on 4 vCPUs (AMD EPYC)."]}}